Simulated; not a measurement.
{"formula": "FePt2Zn", "space_group": "Pmmm", "property": "magnetic ground state among collinear orders", "method": {"name": "r²SCAN", "program": "dft", "known_error": "On metals of V to Ni other than oxides and halides in our tests, it told rightly whether a magnet has a net moment or is an antiferromagnet in 82 of 96, made strong magnets' net moments 14% too large on average, and gave moments to 13 of 22 that have no magnetic order. Its competing phases and elements may have used any of our builds. Put on one zero, their energies agreed within 0.13 meV per atom in nine of ten, but about one magnetic run in fifty ended in another state."}, "notes": ["The moments are spins alone, and a site's is that within a sphere whose radius is about 0.4 of its atom's shortest bond.", "The values with spin–orbit coupling rest on a further run, with no atom moved and the spins started along c. All the others leave it out.", "Moments that are too large can reverse the polarisation's sign, as they do in iron.", "r²SCAN puts the magnetic metals Cr, Fe and Co too low in energy beside many of their compounds, so one that has been made can seem unstable, most of all where that element is among its competing phases.", "In our tests r²SCAN made most magnetic metals' net moments too large, a few by over half. A weak moment can be several times too large, and even a large one may not be real."], "caution": "Some of these results are doubtful; see the notes after them.", "values": {"magnetic_order": "ferromagnetic", "kind_of_order_is_decided_in_this_method": true, "net_moment_μB_per_formula_unit": 3.81, "magnetisation_T": 0.79, "site_moments_μB": {"Fe": 3.38, "Pt": 0.27}, "spin_polarisation_at_fermi_level_percent": -45, "with_spin_orbit": {"sizes_of_spin_moments_μB": {"Fe": 3.38, "Pt": 0.27}, "net_spin_moment_μB_per_formula_unit": 3.81}, "without_it_on_the_same_k_points": {"sizes_of_spin_moments_μB": {"Fe": 3.39, "Pt": 0.28}, "net_spin_moment_μB_per_formula_unit": 3.84}, "list_of_orders": [{"order": "parallel spins", "energy_meV_per_magnetic_atom": 0}, {"order": "spins opposed in none of the Fe–Fe pairs at 2.79 Å, none at 3.57 Å and half at 5.65 Å", "energy_meV_per_magnetic_atom": 13.7}, {"order": "spins opposed in none of the Fe–Fe pairs at 2.79 Å, none at 3.57 Å and all at 5.65 Å", "energy_meV_per_magnetic_atom": 18.0}, {"order": "spins opposed in all of the Fe–Fe pairs at 2.79 Å, all at 3.57 Å and none at 5.65 Å", "energy_meV_per_magnetic_atom": 77}]}, "structure": {"cell": {"a": 2.786, "b": 3.58, "c": 5.647}, "sites": [["Fe", "1a", 0, 0, 0], ["Pt", "2t", 0.5, 0.5, 0.2483], ["Zn", "1c", 0, 0, 0.5]], "relaxed_in": "r²SCAN", "starting_structure": "a calculated one from the Alexandria database"}, "ground_state": {"method": "r²SCAN", "program": "dft", "energy_above_hull_meV_per_atom": 12}, "notes_on_the_results": {"notes": ["By their coarse meshes of k-points, the list's energies can be several meV off.", "The polarisation is averaged over about 0.1 eV, and is negative since it favours the minority spin.", "Another structure of this formula, one from Alexandria in space group P4/mmm, lies 10 meV per atom below the crystal.", "This is the lowest state found from 12 collinear starts. The list's distances and energies, per Fe, are from rougher runs with fewer k-points, on the structure relaxed from parallel spins. With the full k-points, and relaxed only where that promised a gain, the best other state of short period (spins opposed in none of the pairs at 2.79 Å, none at 3.57 Å and all at 5.65 Å) lies 25 meV per Fe higher. An order that turns over less often, as with two layers up and two down, or unevenly, as with one spin in four, lies closer to parallel spins, at +16.6 meV per Fe with the full k-points, but isn't counted as the best other state. The list leaves out further states, from +91 up."]}}